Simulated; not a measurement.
{"formula": "Na3Ba2PaS6", "space_group": "C2/m", "property": "relaxed structure and formation energy", "method": {"name": "r²SCAN+rVV10", "program": "dft", "known_error": "On compounds of Pa to Cm in our tests, with or without rVV10, it missed over 50 measured formation enthalpies by 0.07 to 0.08 eV per atom and 147 volumes by 2.2% on average. Its competing phases and elements may have used any of our builds. Put on one zero, their energies agreed within 0.13 meV per atom in nine of ten, but about one magnetic run in fifty ended in another state."}, "notes": ["A learned potential took the relaxation's first steps, and DFT finished it. No distortion of lower symmetry was looked for, except any that an order of spins or orbitals brings, so the crystal may be unstable against one.", "The values with spin–orbit coupling rest on a further run, with no atom moved. All the others leave it out. With Pa to Cm we haven't tested the coupling's effect on the formation energy against measurement, and it can differ much between functionals and between programs.", "The hull is built from a list of measured and predicted phases of these elements, in the same method. Most of those were relaxed by a learned potential and then loosely by DFT, which in a few left the potential's cell as it was.", "In our tests the cohesive energies of Th to Cm missed by up to 1 eV per atom.", "A label such as Na1 counts that element's sites, in the structure's order.", "The formation energy is relative to bcc Na, bcc Ba, tetragonal Pa and orthorhombic S₈.", "Our list of phases has no other structure of this formula, so none was compared.", "Few compounds of Pa have been made, so a missing competing phase is likelier than usual.", "Protactinium has no stable isotope, so this crystal is radioactive.", "The gap in r²SCAN+rVV10 is typically 20 to 30% too narrow, by our tests.", "With spin–orbit coupling a gap in r²SCAN+rVV10 is usually too narrow, so it needn't be nearer the real one than the gap without."], "values": {"formation_energy_eV_per_atom": -1.917, "energy_above_hull_meV_per_atom": 25, "cohesive_energy_eV_per_atom": 4.68, "band_gap_eV": 2.23, "gap_is_direct": true, "least_direct_gap_eV": 2.23, "density_g_per_cm3": 4.0, "volume_Å3_per_atom": 26.56, "magnetic_order": "none", "formation_energy_with_spin_orbit_eV_per_atom": -1.924, "band_gap_with_spin_orbit_eV": 2.12, "least_direct_gap_with_spin_orbit_eV": 2.12, "dimensions_of_bonding": 3, "is_polar": false, "nearest_neighbours_Å": {"Pa–S": 2.65, "Na–S": 2.85, "Ba–S": 3.08}, "neighbours": {"Na1": "6 S (4 at 2.89 and 2 at 3.32 Å) [NaS₆ octahedron, uneven bonds, angles 82 to 98°]", "Na2": "6 S (2 at 2.85, 2 at 2.87 and 2 at 3.41 Å) [NaS₆ octahedron, uneven bonds, angles 80 to 97°]", "Ba": "6 S (2 at 3.08, 2 at 3.11 and 2 at 3.13 Å) [BaS₆ octahedron, angles 75 to 98°]", "Pa": "6 S (2 at 2.65 and 4 at 2.69 Å) [PaS₆ octahedron]", "S1": "1 Pa at 2.65 Å, 3 Na (2 at 2.85 and 1 at 3.32 Å) and 2 Ba at 3.08 Å", "S2": "1 Pa at 2.69 Å, 3 Na (1 at 2.87, 1 at 2.89 and 1 at 3.41 Å) and 2 Ba at 3.11 and 3.13 Å"}, "lowest_mixture_of_other_formulas": [{"formula": "Na3PaS4", "space_group": "P2/c", "share_of_atoms": 0.667, "formation_energy_eV_per_atom": -1.689, "structure_is_by_analogy": true}, {"formula": "BaS", "space_group": "Fm-3m", "share_of_atoms": 0.333, "formation_energy_eV_per_atom": -2.448, "structure_is_from": "the Materials Project"}], "energy_above_that_mixture_meV_per_atom": 25}, "structure": {"cell": {"a": 7.513, "b": 13.114, "c": 6.945, "beta": 111.31}, "sites": [["Na", "2a", 0, 0, 0], ["Na", "4g", 0, 0.3441, 0], ["Ba", "4h", 0, 0.1684, 0.5], ["Pa", "2d", 0, 0.5, 0.5], ["S", "4i", 0.2843, 0, 0.7286], ["S", "8j", 0.225, 0.3556, 0.7441]], "relaxed_in": "r²SCAN+rVV10", "before_relaxation": {"source": "a calculated one from the Alexandria database", "space_group": "C2/m", "cell": {"a": 7.554, "b": 13.323, "c": 7.094, "beta": 110.12}, "sites": [["Na", "2a", 0, 0, 0], ["Na", "4g", 0, 0.3553, 0], ["Ba", "4h", 0, 0.1695, 0.5], ["Pa", "2d", 0, 0.5, 0.5], ["S", "4i", 0.2782, 0, 0.7231], ["S", "8j", 0.2188, 0.3577, 0.7371]]}}, "notes_on_the_results": {"notes": ["Through its 6 S, each Na shares edges with 6 Na, 4 Ba and 2 Pa, and corners with 4 Ba and 2 Pa. Through its 6 S, Ba shares edges with 6 Na, 3 Ba and 3 Pa, and corners with 6 Na. Through its 6 S, Pa shares edges with 6 Na and 6 Ba, and corners with 6 Na.", "No moments survive from a start with parallel spins.", "The band gap is direct, at the zone-boundary point k = (0, 1, 0.5). The conduction bands are as low at the zone-boundary point k = (0.5, 0.5, −0.5), to within 0.01 eV. Here k is in the reciprocal axes of the conventional cell."]}, "run_times": {"relaxation_and_ground_state": ["The learned potential PET-MAD, first guess at the structure, which DFT may not use (12 atoms): 19 s on 4 vCPUs (AMD EPYC).", "r²SCAN+rVV10 single point, 2 runs (12 atoms): 14 s (3×3×3 k-mesh) and 26 s (36 k-points, spin-polarised) on 4 vCPUs (Intel Xeon).", "r²SCAN+rVV10 single point (12 atoms, 135 k-points): 10 s on 16 vCPUs (Intel Xeon).", "r²SCAN+rVV10 relaxation (12 atoms, 36 k-points, 6 steps): 17 s on 16 vCPUs (Intel Xeon).", "r²SCAN+rVV10 single point with band energies, 2 runs (12 atoms, 36 k-points): 4 s (bands at 31 k-points) and 11 s (bands at 77 k-points) on 16 vCPUs.", "r²SCAN+rVV10+SOC single point with band energies, 2 runs (12 atoms, 3×3×3 k-mesh): 10 s (with a search for the band edges over many further k-points) and 22 s (bands at 11 k-points) on 16 vCPUs.", "Together these used 24 vCPU-minutes."]}}